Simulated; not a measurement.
{"formula": "Ba2CoWO6", "space_group": "Fm-3m", "property": "relaxed structure and ground state", "method": {"name": "LDA", "program": "dft", "in_general": "The crystal is relaxed with density functional theory in a plane-wave PAW code, using LDA, the local density approximation, with spin. DFT starts from a learned potential's guess (PET-MAD or PET-OMat) where that lies near the starting structure, and from the starting structure too where the guess goes far. A few collinear magnetic orders are tried wherever a moment survives, and the relaxation keeps the starting symmetry unless such an order lowers it. All this is at 0 K, for perfectly ordered crystals, without zero-point energy, spin–orbit coupling, a Hubbard U or long-range dispersion forces.", "caveats": ["The ground state's runs didn't search the filling of the open d or f shell, so a state of lower energy, perhaps with a gap, may have been missed.", "Its PAW files were made for PBE, and in tests two programs' LDA formation energies typically differed by 0.01 eV per atom, and by 0.02 in oxides."]}, "caution": "Some of these results are doubtful; see the notes after them.", "structure": {"cell": {"a": 7.928}, "sites": [["Ba", "8c", 0.25, 0.25, 0.25], ["Co", "4a", 0, 0, 0], ["W", "4b", 0.5, 0.5, 0.5], ["O", "24e", 0.2576, 0, 0]], "relaxed_in": "LDA", "starting_structure": "a measured one from the Crystallography Open Database", "before_relaxation": {"space_group": "Fm-3m", "cell": {"a": 8.108}, "sites": [["Ba", "8c", 0.25, 0.25, 0.25], ["Co", "4a", 0, 0, 0], ["W", "4b", 0.5, 0.5, 0.5], ["O", "24e", 0.2625, 0, 0]]}}, "values": {"volume_Å3_per_atom": 12.46, "density_g_per_cm3": 8.18, "formation_energy_eV_per_atom": -2.644, "band_gap_eV": 0.0, "magnetic_order": "antiferromagnetic", "net_spin_moment_μB_per_formula_unit": 0.0, "largest_atomic_spin_moment_μB": 2.46}, "measured": ["Measured at an unlisted temperature: a = 8.108 Å (Martínez-Lope et al., European Journal of Inorganic Chemistry, page 2463, 2002; COD 4031514). The relaxed volume is 6.5% smaller. In the measured cell, the relaxed fractional coordinates put every atom within 0.04 Å of its measured place."], "notes_on_the_results": {"notes": ["Relaxed Ba₂CoWO₆: space group Fm-3m, 10 atoms in the primitive cell, 12.46 Å³ per atom, 8.18 g/cm³", "Neighbours: Ba has 12 O at 2.80 Å [BaO₁₂ cuboctahedron]. Co has 6 O at 2.04 Å [CoO₆ octahedron]. W has 6 O at 1.92 Å [WO₆ octahedron]. O has 1 W at 1.92 Å, 1 Co at 2.04 Å (W–O–Co 180°) and 4 Ba at 2.80 Å. The shortest Ba–Co distance is 3.43 Å, Ba–W 3.43 Å, Ba–Ba 3.96 Å and Co–W 3.96 Å.", "Formation energy: −2.644 eV per atom, from bcc Ba (space group Im-3m), ferromagnetic hcp Co (space group P6_3/mmc), bcc W (space group Im-3m) and O₂ molecules.", "Magnetism: antiferromagnetic, with no net moment. Spins are opposed in half of the Co–Co pairs at 5.61 Å and in all at 7.93 Å. The spins form alternating (111) layers, 4.6 Å apart. The moments within atomic spheres, whose radii are about 0.4 of each atom's shortest bond and so grow with it, are Co ±2.46, O ±0.07 μB.", "This is the lowest state found from nine collinear starts. On the structure relaxed from parallel spins, rougher runs with fewer k-points give the states these energies in meV per Co, by the share of Co–Co pairs that are opposed: this order (half at 5.61 Å), −5.8; 1/4 at 5.61 Å, −4.2; parallel, 0; 2/3 at 5.61 Å, +98. With each relaxed and with the full k-points, this state lies 17.7 meV per Co below parallel spins. The list leaves out the state without moments, which lies at +410.", "The Co ions lie on a symmetry axis with their d level partly filled. Uniform strains that split it led to no clearly lower state, but no run started from a Jahn–Teller distortion that alternates from ion to ion. So LDA could have missed a gap that needs such a distortion, or an order of the orbitals or charges.", "Band gap (LDA): none, so it is a metal. The density of states at the Fermi level, averaged over about 0.1 eV, is 0.52 per eV per atom."]}, "run_times": {"this_calculation": ["LDA single point, 17 runs: from 1 s (10 atoms, 5×5×5 k-mesh, light settings) to 22 s (10 atoms, 1,024 k-points, spin-polarised) on 4 vCPUs, summing to 2.8 min.", "LDA single point, 2 runs (spin-polarised): 45 s (40 atoms, 64 k-points, light settings) and 49 s (20 atoms, 512 k-points) on 16 vCPUs.", "LDA relaxation (10 atoms, 7×7×7 k-mesh, spin-polarised, 5 steps): 39 s on 4 vCPUs (AMD EPYC).", "LDA relaxation, 2 runs (spin-polarised): 27 s (10 atoms, 7×7×7 k-mesh, 9 steps) and 29 s (20 atoms, 196 k-points, 4 steps) on 16 vCPUs (AMD EPYC).", "LDA single point with band energies (20 atoms, 512 k-points, bands at 98 k-points, spin-polarised): 25 s on 16 vCPUs (AMD EPYC).", "Together these used 61 vCPU-minutes."]}}